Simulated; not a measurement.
{"formula": "Rb3Ba2US6", "space_group": "C2/m", "property": "band gap", "method": {"name": "HSE06, without phonons or spin–orbit coupling", "program": "dft", "known_error": "We have no test on such magnets, and in our tests on four magnetic dioxides of actinides HSE06 missed the measured gap by 0.3 eV on average."}, "notes": ["The least direct gap is taken within one spin.", "Spin–orbit coupling, which is left out, splits a partly filled f shell, and may change this gap markedly.", "Coordinates of k are in the reciprocal axes of the conventional cell.", "The remaining notes are on the crystal's structure and ground state.", "A partly filled 5f shell has several states in r²SCAN, and a calculation can end in one that is up to 0.1 eV per atom above the lowest, with another gap and another ranking of the magnetic orders.", "The ground state's moments on uranium are the spins alone, without the orbital moments that spin–orbit coupling brings. The real moments on uranium, and their order, may be quite different, or they may vanish.", "r²SCAN puts the filled 5f levels of uranium too high and the empty ones too low, so the real gap may be much wider than r²SCAN's.", "r²SCAN+rVV10 can choose the wrong magnetic order, or give one to a crystal that really has none."], "caution": "The crystal's structure or ground state is in some doubt; see the notes after the results.", "values": {"band_gap_eV": 2.72, "gap_type": "indirect", "valence_top_at": "zone-boundary point k = (0.5, 0.5, −0.5)", "conduction_bottom_at": "zone-boundary point k = (0, 0, 0.5)", "least_direct_gap_eV": 2.78, "least_direct_gap_at": "zone-boundary point k = (0.5, 0.5, 0)", "band_gap_with_spin_orbit_eV": null}, "structure": {"cell": {"a": 7.648, "b": 13.206, "c": 7.937, "beta": 108.85}, "sites": [["Rb", "2a", 0, 0, 0], ["Rb", "4g", 0, 0.328, 0], ["Ba", "4h", 0, 0.1662, 0.5], ["U", "2d", 0, 0.5, 0.5], ["S", "4i", 0.283, 0, 0.7022], ["S", "8j", 0.211, 0.3564, 0.7021]], "relaxed_in": "r²SCAN+rVV10", "starting_structure": "a calculated one from the Alexandria database"}, "ground_state": {"method": "r²SCAN+rVV10", "program": "dft", "energy_above_hull_meV_per_atom": 0, "band_gap_eV": 1.42, "band_gap_with_spin_orbit_eV": 1.2, "magnetic_order": "ferromagnetic", "kind_of_order_is_decided_in_this_method": false}, "notes_on_the_results": {"notes": ["Both edges belong to the majority spin.", "HSE06 with spin–orbit coupling isn't set up here for magnets. The change that the coupling makes in r²SCAN+rVV10 would leave a gap of 2.50 eV, but what it does to this partly filled shell there needn't hold in HSE06.", "The remaining notes are on the crystal's structure and ground state.", "The magnetic order is undecided, since the lowest states are too close to rank with confidence. The spins lie 7.6 Å or more apart and hardly couple, so they would be paramagnetic at all but the lowest temperatures."]}, "run_times": {"this_property": ["HSE06 single point with band energies, 2 runs (12 atoms, 3×3×3 k-mesh, bands at 6 k-points, spin-polarised): 4.1 to 5.1 min each on 16 vCPUs.", "PBEsol+U single point, 2 runs (12 atoms, 8 k-points, spin-polarised): 14 to 17 s each on 4 vCPUs (Intel Xeon).", "PBEsol+U search for the lowest filling of the orbitals (12 atoms, 8 k-points, spin-polarised, light settings): 77 s on 4 vCPUs (Intel Xeon).", "Together these used 2.6 vCPU-hours."]}}